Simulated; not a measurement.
{"property": "binding of a point defect to a dislocation", "host": "SiC", "host_structure": "zinc-blende", "dislocation": "30° Shockley partial", "burgers_vector": "1/6⟨112⟩, 1.78 Å long", "line": "⟨110⟩", "glide_plane": "{111}", "core": "C core", "form": "glide set, with its core atoms paired along the line", "defect": "Be in place of Si", "series": ["Substitutes for Si, and its vacancy, at the 30° Shockley partial (C core) in 3C-SiC, by defect", "Be in place of Si at the dislocations of 3C-SiC, by dislocation"], "definition": "The defect's energy in the perfect crystal less that at its best place found at the core, each over the same cell without it, so that a positive value means attraction. The defect is defined by the atoms added and removed, and may take any shape. The main value has the Fermi level at the middle of each method's own gap, and on each side the charge that HSE06 makes stable there, among those found. The cores' own bands keep their filling.", "cell": "A periodic cell of 576 atoms, 12.3 Å long along the line, has two straight dislocations of opposite sign, joined by a ribbon of intrinsic stacking fault. Each lies 15 Å from the nearest other, and the cell was strained to cancel its mean stress, except along the line. The two cores are chemically unlike. One dislocation takes the defect.", "method": "Plane-wave PAW DFT in our DFT code, at 0 K, with no vibrations or spin–orbit coupling. Every run has a cutoff of 330 eV (the middle of its fade, and below the program's default for many elements) and Gaussian smearing of 0.01 eV. r²SCAN relaxed the structures, at its own lattice. The values in HSE06 and a dielectric-dependent r²SCAN hybrid (15.3% exact exchange, which is 1/ε∞ in r²SCAN) are single points on those. Each supercell's energy follows our DFT code's search for lower electronic states, magnetic ones included. The reference is a perfect supercell of 576 atoms with the same length along the line. Forces are under 0.02 eV/Å, at the k-point (¼, ¼, ¼). Charged cells have Kumagai and Oba's correction, with r²SCAN's static permittivity (a mean of 9.8), and the two cells are aligned by the potential at the atoms farthest from the cores. A charge counts only where our own test finds its carriers bound to the defect, and not spread through the cell or along a core. A carrier that only a hybrid's own relaxation would trap is missed.", "search": "At the core the learned potential PET-MAD made 67 relaxations, from unlike sites and from random leaps. At each charge of the main search another learned potential relaxed 47 starts. DFT relaxed 21 structures: the lowest of those and some sites picked for their strain or bonding, and at other charges its own lowest and some with a bond opened. The perfect crystal was searched likewise, with 5 in DFT.", "known_errors": "This kind of calculation missed its small check against measurements. In Si, r²SCAN binds neutral O 44% and neutral B 90% more strongly than measured, and neutral Au 53% more weakly, though measurements average over sites. A weaker check of sites, mostly against images of nitride alloys, passed with 9 of 10: in eight cases in GaN, AlN and diamond (four from one experiment) r²SCAN puts the solute on the observed side of the core, as its size alone would, and in GaN it picks the dislocation that gathers more Al, but not the one that gathers more Mg. Binding energies in other hosts, and the charge levels, are unchecked. In 15 repeats, a cell with 1.8 times the atoms changed r²SCAN's binding by 0.025 eV (3%) on average, and by up to 0.08 eV (20%) for a charged dopant in GaAs. In 5, a longer line changed it by 0.016 eV (1%) on average. In 29 random cases, two searches from different seeds, one twice as wide and neither with exchanges of atoms, gave main values within 0.05 eV in 25. For a vacancy and an interstitial in SiC they differed by 0.6 and 0.7 eV (19 and 66%). In 6 cases the energy at some charge differed by over 0.1 eV, so the other charges and the levels are less sure. On 67 bindings in 14 semiconductors, r²SCAN in VASP differed by 0.024 eV (2%) on average, and at most by 0.18 eV (43%), for Cu in InP. That leaves out five in which VASP ended in another spin state, and those in which it gave no value. In 58 tests of r²SCAN, PBEsol and RPBE on small cells, these settings gave forces within 0.5% of those at 600 eV with the default cores.", "charge": {"at_the_core": -1, "in_the_perfect_crystal": -1}, "binding_energy_eV": {"r²SCAN": 0.94, "HSE06": 1.01, "dielectric-dependent r²SCAN hybrid": 1.03}, "agreement": "All find attraction. They span 0.09 eV, or 9% of their mean size.", "by_charge": {"+2": {"r²SCAN at the core": "changes the other dislocation's bonds, probably by passing carriers to it", "r²SCAN in the perfect crystal": "not calculated"}, "0": {"r²SCAN at the core": "3 C at 1.75–1.90 Å, 0.0 μB", "r²SCAN in the perfect crystal": "3 C at 1.82 Å, 0.0 μB", "binding_eV": {"r²SCAN": 1.45, "HSE06": 1.83}}, "−1": {"r²SCAN at the core": "3 C at 1.78–1.88 Å, 1.0 μB", "r²SCAN in the perfect crystal": "4 C at 1.83–2.27 Å, 1.0 μB", "binding_eV": {"r²SCAN": 0.94, "HSE06": 1.01}}, "−2": {"r²SCAN at the core": "4 C at 1.90–1.98 Å, 0.0 μB", "r²SCAN in the perfect crystal": "4 C at 1.90 Å, 0.0 μB", "binding_eV": {"r²SCAN": 0.23, "HSE06": 0.22}}}, "charge_levels": {"about": "Transitions between the charges that count, in eV above the perfect crystal's valence edge, so with no shallow, hydrogen-like ones. HSE06 has only the charges that r²SCAN makes stable, or nearly so, in or near its gap, at the core or in the crystal. The core's are given only within the window in which the clean core stays neutral, as judged by the clean array's bands and by opening a bond to trap two carriers.", "r²SCAN": {"crystal's_gap": 1.72, "in_the_perfect_crystal": {"0/−1": 0.18, "−1/−2": 0.92}, "window": [0.49, 1.72], "at_the_core": {"0/−1": 0.69, "−1/−2": 1.64}, "binding_eV_with_the_Fermi_level_at_the_window's_ends": [1.14, 0.23]}, "HSE06": {"crystal's_gap": 2.23, "in_the_perfect_crystal": {"0/−1": 0.25, "−1/−2": 1.24}, "window": [0.53, 2.23], "at_the_core": {"0/−1": 1.07, "−1/−2": 2.03}, "binding_eV_with_the_Fermi_level_at_the_window's_ends": [1.55, 0.22]}}, "by_place": {"about": "r²SCAN's binding at each unlike place that it relaxed, with the charge 0 there and in the perfect crystal. It leaves out 2 where the defect didn't hold that charge or the other dislocation changed, which may be lower.", "columns": ["x from the core's middle (Å)", "y", "the clean site's volume (% over the crystal's)", "nearest atoms", "binding (eV)"], "rows": [[1.7, 0.4, 10.7, "3 C at 1.75–1.90 Å", 1.45], [-2.0, 0.4, 10.6, "3 C at 1.76–1.96 Å", 1.3], [-0.2, -2.6, 0.4, "3 C at 1.77–1.81 Å", 0.98], [1.6, 0.1, -0.3, "4 C at 1.78–2.20 Å", 0.43]]}, "structures_in_r²SCAN": {"about": "Of the main states. Atoms are given in Å from the guest, with z along the line, and at the core y normal to {111}. The crystal's nearest neighbours are 1.89 Å apart. A Löwdin charge depends on its basis, and suits only a comparison of the two places.", "clean_core": {"period_ang": 6.16, "in_6.16_ang_of_line": {"rings_of_3_4_5_or_7_atoms": {"5": 3}, "atoms_without_their_four_usual_neighbours": {"C bonded to 1 C and 3 Si": 2}}, "shortest_and_longest_bonds_ang": {"Si–C": [1.81, 1.98], "C–C": [1.74, 1.74]}, "least_and_greatest_bond_angle_deg": [89, 128]}, "at_the_core": {"ang_from_the_core's_middle": 1.7, "side": "level with its middle", "clean_site's_Voronoi_volume_percent_over_the_crystal's": 10.7, "clean_site's_neighbours": {"C": 4}, "electron's_potential_energy_at_the_clean_site_over_the_far_atoms'_eV": -0.25, "nearest_atoms": "3 C at 1.78–1.88 Å", "ang_off_its_site": 0.33, "host_atoms_that_moved_over_0.3_bonds": 0, "Lowdin_charge_e": 1.49, "moment_added_to_the_cell_muB": 1.0, "guest's_Hirshfeld_moment_muB": 0.03, "charge_correction_eV": 0.09, "atoms": ["Be 0.00 0.00 0.00", "C 0.66 -0.69 -1.50", "C -0.45 1.77 -0.28", "C 0.71 -0.75 1.57", "C -2.01 -0.95 1.29", "Si 1.33 2.42 -0.20", "Si 2.41 -0.08 1.52", "Si 2.40 -0.06 -1.55", "Si 0.76 -2.53 -1.33", "Si -1.37 2.36 1.18", "Si -0.21 -0.11 3.03", "Si -0.16 -0.09 -3.07", "Si 0.79 -2.60 1.73", "C 2.29 1.81 1.38", "Si -1.82 -2.65 0.50", "Si -1.35 2.38 -1.86", "C -0.42 1.77 2.81", "C 2.30 1.83 -1.70"]}, "in_the_perfect_crystal": {"nearest_atoms": "4 C at 1.83–2.27 Å", "ang_off_its_site": 0.23, "host_atoms_that_moved_over_0.3_bonds": 0, "Lowdin_charge_e": 1.49, "moment_added_to_the_cell_muB": 1.0, "guest's_Hirshfeld_moment_muB": 0.05, "charge_correction_eV": 0.09, "atoms": ["Be 0.00 0.00 0.00", "C 0.11 1.81 0.19", "C -1.67 -0.71 0.19", "C 1.00 -0.71 -1.35", "C 1.07 -0.76 1.85", "Si -2.54 -0.09 -1.33", "Si -0.77 2.42 -1.33", "Si 0.12 -0.08 -2.86", "Si -2.54 -0.08 1.70", "Si 1.85 2.42 0.18", "Si -1.66 -2.55 0.18", "Si -0.77 2.42 1.70", "Si 0.99 -2.56 -1.35", "Si 2.74 -0.08 -1.35", "Si 2.78 -0.06 1.71", "Si 0.99 -2.60 1.71", "Si 0.09 -0.06 3.27"]}}, "run_times": ["r²SCAN relaxation of the host alone in the dipole's cell, with a search for lower electronic states, in our DFT code (576 atoms): 290 s on 16 vCPUs (AMD EPYC).", "a search of a defect's sites and shapes, with the learned potential PET-MAD, 2 runs (576 atoms): 193 to 320 s each on 16 vCPUs (AMD EPYC).", "r²SCAN relaxation of the defect in the dipole's cell, with a search for lower electronic states, in our DFT code, 21 runs (576 atoms): 20 to 98 s each on one H100.", "relaxations with a learned potential, and not DFT, 8 runs (576 atoms): 5 to 12 s each on one shared H100.", "HSE06 single point of the defect in the dipole's cell, with a search for lower electronic states, in our DFT code, 4 runs (576 atoms): 30 to 34 s each on one H100.", "HSE06 single point of the host alone in the dipole's cell, with a search for lower electronic states, in our DFT code (576 atoms): 27 s on one H200.", "r²SCAN relaxation of carriers that the clean core traps, in the dipole's cell, with a search for lower electronic states, in our DFT code, 2 runs (576 atoms): 24 to 25 s each on one H100.", "HSE06 single point of carriers that the clean core traps, in the dipole's cell, with a search for lower electronic states, in our DFT code (576 atoms): 36 s on one H100.", "dielectric-dependent r²SCAN hybrid single point of the defect in the dipole's cell, with a search for lower electronic states, in our DFT code (576 atoms): 40 s on one H100.", "dielectric-dependent r²SCAN hybrid single point of the host alone in the dipole's cell, with a search for lower electronic states, in our DFT code (576 atoms): 38 s on one H200.", "r²SCAN relaxation of the host alone in the perfect supercell, with a search for lower electronic states, in our DFT code (576 atoms): 245 s on 16 vCPUs (AMD EPYC).", "r²SCAN relaxation of the defect in the perfect supercell, with a search for lower electronic states, in our DFT code, 5 runs (576 atoms): 19 to 60 s each on one H100.", "HSE06 single point of the defect in the perfect supercell, with a search for lower electronic states, in our DFT code, 3 runs (576 atoms): 29 to 105 s each on one H100.", "HSE06 single point of the host alone in the perfect supercell, with a search for lower electronic states, in our DFT code (576 atoms): 29 s on one H200.", "dielectric-dependent r²SCAN hybrid single point of the defect in the perfect supercell, with a search for lower electronic states, in our DFT code (576 atoms): 38 s on one H100.", "dielectric-dependent r²SCAN hybrid single point of the host alone in the perfect supercell, with a search for lower electronic states, in our DFT code (576 atoms): 36 s on one H200."]}